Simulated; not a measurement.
{"formula": "Cu15Al4Si", "space_group": "P4/mmm", "property": "optical response and colour of a metal", "method": {"name": "r²SCAN", "program": "dft", "known_error": "In our tests on 21 metals, its reflectance near 633 nm missed the measured one by 4 percentage points in the median, but by 19 to 28 in copper, TiN and AuAl₂, and in an earlier test by 38 in VN."}, "notes": ["The spectrum is that of independent particles, without local fields or spin–orbit coupling. The free electrons' damping isn't calculated, but taken as 0.1 eV. The transitions between bands are smeared by 0.1 eV, and their lifetimes, which would smooth peaks and dips, are left out.", "A reflectance is a flat surface's at normal incidence, and the colour is that of its mirror reflection in daylight. They and ε are means over polarisations. The film is free-standing and has that mean ε, and the sunlight is AM1.5G. The sphere is far smaller than the wavelength, and a value for a range is a mean over photon energy. The dip is the lowest clear local minimum from 390 to 750 nm, and its place is only rough.", "r²SCAN puts the filled d bands of Cu too high, so any transitions from them begin too low, in a true metal by some tenths of an eV.", "The lowest plasmon is taken as the first energy at which ε₁ rises through zero with an ε₂ under 2, or under 5 if that zero is sharp. The strongest peak of energy loss can lie far higher. Over 8 eV ε₁ often grazes zero, so the plasmon can be many eV wide, and another zero could have counted. Its energy hasn't been tested against measurement."], "structure": {"cell": {"a": 3.633, "c": 18.161}, "sites": [["Cu", "1a", 0, 0, 0], ["Cu", "2e", 0, 0.5, 0.5], ["Cu", "2g", 0, 0, 0.1975], ["Cu", "2g", 0, 0, 0.3993], ["Cu", "4i", 0, 0.5, 0.0966], ["Cu", "4i", 0, 0.5, 0.2986], ["Al", "2h", 0.5, 0.5, 0.1983], ["Al", "2h", 0.5, 0.5, 0.3995], ["Si", "1c", 0.5, 0.5, 0]], "relaxed_in": "r²SCAN", "starting_structure": "a calculated one from the Alexandria database"}, "values": {"unscreened_plasma_energy_of_free_electrons_eV": 7.67, "least_unscreened_plasma_energy_over_polarisations_eV": 7.1, "polarisation_of_plasmon_and_onset": "across c", "lowest_plasmon_eV": 17.98, "interband_onset_eV": null, "reflectance_percent": {"450 nm": 51, "550 nm": 47, "633 nm": 76, "650 nm": 78}, "permittivity_at_633_nm": {"ε1": -9.9, "ε2": 5.6}, "dip_in_reflectance": {"wavelength_nm": 530, "reflectance_percent": 45}, "interband_ε2": {"0.5 eV": 52, "0.75 eV": 19, "1 eV": 7.1, "1.25 eV": 4.1, "1.5 eV": 4.0, "2 eV": 4.8, "3 eV": 11, "5 eV": 6.9}, "plasmonic_quality_−ε1/ε2_at_633_nm": 1.7, "colour_CIELAB": {"L*": 78, "a*": 16, "b*": 4, "C*": 17}, "sunlight_absorbed_by_an_opaque_piece_percent": 23, "daylight_through_a_10_nm_film_percent": 46, "width_of_hyperbolic_range_eV": 0.0, "absorption_of_a_small_sphere_in_water_um2_per_um3": {"400 to 700 nm": 24, "700 to 1350 nm": 1.6}, "mean_interband_ε2_from_800_to_2500_nm": 13}, "ground_state": {"method": "r²SCAN", "program": "dft", "energy_above_hull_meV_per_atom": 14, "magnetic_order": "none"}, "notes_on_the_results": {"notes": ["The free electrons' plasma energy is 7.67 eV (7.9 across c and 7.1 along c). The plasmon is given for light polarised across c, where the crystal conducts best. With the transitions between bands, the lowest plasmon lies at 17.98 eV, where that polarisation's ε₁ rises through zero and ε₂, with the free electrons' part, is 0.75.", "Up to 8 eV, the mean ε₂ of the transitions between bands has a local peak of 12 at 2.7 eV. For light polarised across c, the ε₂ of the transitions between bands is already over 1 at 0.3 eV, the lowest energy that is looked at, so no onset is given. A clear window, in which it stays under 1 just above the plasmon, is looked for only where the plasmon lies under 5 eV.", "Between 0.5 and 5 eV, a small sphere of it in water absorbs with its most prominent peak at 2.16 eV, where its cross-section for each volume is 35 μm² per μm³ and ε is −5.2 + 5.8i for the polarisation that absorbs most. By 5 eV that cross-section has risen further, to 66. The sphere's plasmon needs ε₁ near −3.5 and a small ε₂.", "From 4.76 eV to 4.85 eV, ε₁ is negative for one polarisation and positive for another. But to count as hyperbolic it has to be larger in size than ε₂ in both, and no such range is 0.05 eV wide. Within that stretch it comes nearest at 4.80 eV, where ε is −0.99 + 6.4i across c and 0.05 + 6.8i along c."]}, "run_times": {"this_property": ["r²SCAN single point with independent-particle optics (20 atoms, 288 k-points, 232 bands, k·p interpolation between the k-points): 4.1 min on 4 vCPUs (AMD EPYC)."]}}